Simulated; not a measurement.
{"formula": "MgAgZn", "space_group": "P-6m2", "property": "plasma frequency and Fermi velocity", "method": {"name": "r²SCAN", "program": "The DFT code and BoltzTraP2 26.3.1", "known_error": "In our tests on 28 metals, its plasma frequencies missed the measured ones by 13% in the median and were mostly too high, most of all in the magnets Fe and FeSn, at 1.7 and 2.6 times the measured."}, "notes": ["BoltzTraP2 interpolated the bands from 324 irreducible k-points. The sums over the Fermi surface are at 300 K, without spin–orbit coupling. The plasma frequency is Drude's, unscreened. All electrons are taken to have one mean free path λ, which isn't calculated. Correlations that make electrons heavier are left out."], "caution": "The crystal's structure or ground state is in some doubt; see the notes after the results.", "values": {"plasma_frequency_eV": 7.56, "rms_fermi_velocity_1e5_m_per_s": 12.1, "resistivity_times_mean_free_path_1e-16_ohm_m2": 10.9, "lowest_plasma_frequency_eV": 6.72, "highest_plasma_frequency_eV": 7.94, "resistivity_times_mean_free_path_along_best_axis_1e-16_ohm_m2": 10.0, "resistivity_times_mean_free_path_along_worst_axis_1e-16_ohm_m2": 13.1}, "structure": {"cell": {"a": 4.504, "c": 2.954}, "sites": [["Mg", "1a", 0, 0, 0], ["Ag", "1d", "1/3", "2/3", 0.5], ["Zn", "1f", "2/3", "1/3", 0.5]], "relaxed_in": "r²SCAN", "starting_structure": "a calculated one from the Alexandria database"}, "ground_state": {"method": "r²SCAN", "program": "dft", "energy_above_hull_meV_per_atom": 49, "magnetic_order": "none"}, "notes_on_the_results": {"notes": ["The plasma frequency is 7.94 eV in the ab plane and 6.72 along c, with a root mean square of 7.56. On their own k-mesh, these sums have 0.26 states per eV and atom at the Fermi level.", "The resistivity times λ is 10.0 × 10⁻¹⁶ Ω m² in the ab plane and 13.1 along c, with a harmonic mean of 10.9.", "The remaining notes are on the crystal's structure and ground state.", "Another structure of this formula, one built by analogy with a form of MgCuZn, in space group Imma, lies 49 meV per atom below the crystal."]}, "run_times": {"this_property": ["r²SCAN single point with band energies, 3 runs (3 atoms, 1,053 k-points): from 9 s (bands at 126 k-points) to 15 s (bands at 320 k-points) on 4 vCPUs (Intel Xeon), summing to 34 s.", "BoltzTraP2, band interpolation and Boltzmann transport, 2 runs (3 atoms): 6 s (3 bands, 126 irreducible k-points) and 7 s (4 bands, 324 irreducible k-points) on 4 vCPUs (AMD EPYC).", "Together these used 3.1 vCPU-minutes."]}}